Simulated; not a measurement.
{"formula": "CaMg9Pt2", "space_group": "I4_1/amd", "property": "electric field gradients and quadrupole couplings", "method": {"name": "r²SCAN", "program": "dft", "known_error": "These runs use's own PAW data, which differ from the ground state's."}, "notes": ["The gradients are for atoms at rest. Vzz is the tensor's principal value of largest size. A coupling is the size of eQVzz/h, for the isotope's tabulated quadrupole moment Q (Stone, IAEA, INDC(NDS)-0833, 2021). A site's number counts its element's sites in the structure's order.", "Spin–orbit coupling is left out, which can move the gradients at and beside Pt. In our tests it moved some heavy elements' by next to nothing, and Bi's in Bi₂Se₃ by over half.", "We haven't compared a gradient at Pt with measurement, so the known error doesn't cover it."], "caution": "Some of these results are doubtful; see the notes after them.", "structure": {"origin_choice": 2, "cell": {"a": 11.663, "c": 7.55}, "sites": [["Ca", "4a", 0, 0.75, 0.125], ["Mg", "4b", 0, 0.25, 0.375], ["Mg", "32i", 0.1226, 0.0525, 0.1936], ["Pt", "8d", 0, 0, 0.5]], "relaxed_in": "r²SCAN", "starting_structure": "a calculated one from the Alexandria database"}, "values": {"sites": {"Ca": {"Vzz_1e21_V_per_m2": -0.49, "asymmetry": 0.0, "isotope": "43Ca", "quadrupole_coupling_size_MHz": 0.487, "highest_NQR_line_MHz": 0.104}, "Mg1": {"Vzz_1e21_V_per_m2": 1.16, "asymmetry": 0.0, "isotope": "25Mg", "quadrupole_coupling_size_MHz": 5.6, "highest_NQR_line_MHz": 1.68}, "Mg2": {"Vzz_1e21_V_per_m2": -1.1, "asymmetry": 0.79, "isotope": "25Mg", "quadrupole_coupling_size_MHz": 5.31, "highest_NQR_line_MHz": 1.45}, "Pt": {"Vzz_1e21_V_per_m2": -6.13, "asymmetry": 0.77, "Vzz_axis": "at 87° to its shortest bond (to Mg)"}}}, "ground_state": {"method": "r²SCAN", "program": "dft", "energy_above_hull_meV_per_atom": 61, "magnetic_order": "none"}, "notes_on_the_results": {"notes": ["At Pt, a coarser mesh of k-points changes the gradient by 6%.", "By Löwdin's projections in the DFT code, Pt's d orbitals hold 9.50 electrons, and dxy + dx²−y² − (dxz + dyz)/2 − dz² is +0.01, with z along the axis of Vzz. These counts move charge from anions to cations, so they compare only between sites with like neighbours, and to about 0.03 electron. A positive imbalance makes Vzz more positive, but uneven p orbitals, which aren't counted, often outweigh it.", "The gradient at Pt is what is left of large parts that cancel.", "At Ca, Mg1 and Mg2, a coarser mesh of k-points may change the gradient by up to a quarter, or by 0.04 × 10²¹ V/m² where it is small."]}, "run_times": {"this_property": ["r²SCAN single point with electric field gradients (24 atoms, 360 k-points): 2.6 min on 4 vCPUs (Intel Xeon).", "r²SCAN single point with electric field gradients on a coarser k-mesh as a check (24 atoms, 180 k-points): 3.0 min on 4 vCPUs (Intel Xeon).", "r²SCAN single point (24 atoms, 180 k-points): 27 s on 16 vCPUs (Intel Xeon).", "Together these used 30 vCPU-minutes."]}}